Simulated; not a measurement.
{"formula": "Sr2In2Sn3", "space_group": "C2/m", "property": "relaxed structure and formation energy", "method": {"name": "r²SCAN", "program": "dft", "known_error": "On alloys and other crystals with few anions or none in our tests, it missed measured formation enthalpies by 0.05 eV per atom and volumes by 1.5% on average. Its competing phases and elements may have used any of our builds. Put on one zero, their energies agreed within 0.13 meV per atom in nine of ten, but about one magnetic run in fifty ended in another state."}, "notes": ["A learned potential took the relaxation's first steps, and DFT finished it. No distortion of lower symmetry was looked for, except any that an order of spins or orbitals brings, so the crystal may be unstable against one.", "The values with spin–orbit coupling rest on a further run, with no atom moved. All the others leave it out.", "The hull is built from a list of measured and predicted phases of these elements, in the same method. Most of those were relaxed by a learned potential and then loosely by DFT, which in a few left the potential's cell as it was.", "The states at the Fermi level are averaged over about 0.1 eV.", "A label such as Sn1 counts that element's sites, in the structure's order.", "The formation energy is relative to fcc Sr (ferromagnetic in r²SCAN, unlike the real metal; the moments lower that metal by about 8 meV per Sr atom), tetragonal In and grey Sn.", "Our list of phases has no other structure of this formula, so none was compared.", "r²SCAN puts grey tin, the reference for Sn, about 0.1 eV per atom too far below white tin, the metal (against the real difference in Mehl et al., arXiv:2010.07168). So a metal's formation energy can be about 0.1 eV too high for each Sn atom, as our fit to measured intermetallics also finds, with a wide scatter. That changes its energy above the hull only where elemental Sn is a competing phase."], "structure": {"cell": {"a": 12.327, "b": 4.632, "c": 7.792, "beta": 107.18}, "sites": [["Sr", "4i", 0.368, 0, 0.2191], ["In", "4i", 0.3345, 0, 0.7559], ["Sn", "2a", 0, 0, 0], ["Sn", "4i", 0.1007, 0, 0.4353]], "relaxed_in": "r²SCAN", "before_relaxation": {"source": "a calculated one from the Alexandria database", "space_group": "C2/m", "cell": {"a": 12.308, "b": 4.689, "c": 7.822, "beta": 107.14}, "sites": [["Sr", "4i", 0.3689, 0, 0.2218], ["In", "4i", 0.3346, 0, 0.7616], ["Sn", "2a", 0, 0, 0], ["Sn", "4i", 0.1042, 0, 0.4379]]}}, "values": {"formation_energy_eV_per_atom": -0.483, "energy_above_hull_meV_per_atom": 60, "cohesive_energy_eV_per_atom": 3.08, "band_gap_eV": 0.0, "states_at_fermi_level_per_eV_per_atom": 0.38, "unenhanced_sommerfeld_coefficient_mJ_per_K2_per_mol_of_atoms": 0.9, "density_g_per_cm3": 5.95, "volume_Å3_per_atom": 30.36, "magnetic_order": "none", "formation_energy_with_spin_orbit_eV_per_atom": -0.485, "band_gap_with_spin_orbit_eV": 0.0, "states_at_fermi_level_with_spin_orbit_per_eV_per_atom": 0.38, "dimensions_of_bonding": 3, "is_polar": false, "nearest_neighbours_Å": {"Sn–Sn": 2.94, "In–Sn": 2.99, "Sr–In": 3.45}, "neighbours": {"Sr": "4 In (2 at 3.45, 1 at 3.51 and 1 at 3.61 Å) and 6 Sn (2 at 3.49, 2 at 3.54 and 2 at 3.68 Å) [1 more Sn at 4.12 Å]", "In": "5 Sn (2 at 2.99, 1 at 3.21 and 2 at 3.29 Å) and 4 Sr (2 at 3.45, 1 at 3.51 and 1 at 3.61 Å)", "Sn1": "2 Sn at 3.25 Å, 4 In at 3.29 Å and 4 Sr at 3.54 Å", "Sn2": "2 Sn at 2.94 and 3.25 Å, 3 In (2 at 2.99 and 1 at 3.21 Å) and 4 Sr (2 at 3.49 and 2 at 3.68 Å) [1 more Sr at 4.12 Å]"}, "lowest_mixture_of_other_formulas": [{"formula": "SrInSn", "space_group": "P6_3/mmc", "share_of_atoms": 0.857, "formation_energy_eV_per_atom": -0.633, "structure_is_by_analogy": true}, {"formula": "Sn", "share_of_atoms": 0.143}], "energy_above_that_mixture_meV_per_atom": 60}, "notes_on_the_results": {"notes": ["The relaxed crystal is itself among the listed phases, one from Alexandria.", "No moments survive from a start with parallel spins."]}, "run_times": {"relaxation_and_ground_state": ["The learned potential PET-MAD, first guess at the structure, which DFT may not use (7 atoms): 11 s on 4 vCPUs (AMD EPYC).", "r²SCAN single point, 3 runs (7 atoms): from 11 s (192 k-points, light settings) to 28 s (50 k-points, spin-polarised) on 4 vCPUs, summing to 54 s.", "r²SCAN single point (7 atoms, 480 k-points): 16 s on 16 vCPUs (Intel Xeon).", "r²SCAN relaxation (7 atoms, 192 k-points, 7 steps): 12 s on 16 vCPUs (AMD EPYC).", "r²SCAN single point with band energies (7 atoms, 240 k-points, bands at 282 k-points): 15 s on 16 vCPUs (AMD EPYC).", "r²SCAN single point with density of states (7 atoms, 100 k-points, 800-point k-mesh for the density of states): 9 s on 16 vCPUs (AMD EPYC).", "r²SCAN+SOC single point with density of states (7 atoms, 100 k-points, 800-point k-mesh for the density of states): 34 s on 16 vCPUs (AMD EPYC).", "Together these used 27 vCPU-minutes."]}}